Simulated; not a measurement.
{"material": "amorphous B₆₄H₁₆Si₁₂C₈ at 2.343 g/cm³", "family": "covalent amorphous films", "design": {"base": "B", "second": "H", "second_percent": 16, "third": "C", "third_percent": 8, "fourth": "Si", "fourth_percent": 12, "packing": 101}, "nominal_atomic_percent": {"B": 64.0, "C": 8.0, "H": 16.0, "Si": 12.0}, "method": "One cell of this glass, which learned potentials quenched from the melt and DFT then relaxed. One cell's values scatter about the glass's. Springs hindered gas molecules from forming while it was hot, and where there is Si they also hinder any O from bonding to C or H. The density is an input. So fast a quench leaves far more dangling bonds than a real film has, and the composition may really crystallise or unmix. VASP then calculated the cells in r²SCAN+rVV10 at one k-point, without spin. A cell counts as relaxed if no force is over 0.15 eV/Å. A learned potential proposes how the ions follow a strain or a field, and directions in which it slides are pinned. That can leave one cell's modulus a fifth too high. The moduli are Voigt's averages, an upper bound. Neighbours are counted within 0.4 Å of the sum of their covalent radii but not across four-membered rings, and their means are over the atoms other than hydrogen. The mean bond length averages each kind of bond's median, and leaves out bonds to hydrogen. The formation energy is from the elements' crystals and molecules, whose runs had their own cutoff and k-meshes, with no correction. The electrons' responses are plain r²SCAN's. The spectrum is of independent electrons on a finer mesh, with the empty bands raised by HSE06's shift. The index is at 633 nm, from ε∞ in a finite field, with that spectrum's dispersion. A defect's absorption can pull a cell's index below √ε∞.", "check_against_measurements": {"summary": "Against measurements on deposited films, at their measured densities, this method's mean error, and its root-mean-square error in a change, were: Young's modulus 15% high and 31% (9 cases, and 4 with no value); index 31% high and 76% (10 cases, and 7 with no value); dielectric constant κ 4% low and 23% (13 cases, and 1 with no value). Over amorphous materials of all sorts, they were 1% high and 2% for 50 bond lengths, and 1% high and 13% for 53 coordination numbers. The index did no better than predicting no change. No formation energy or thermal conductivity was compared.", "properties": {"Young's modulus": {"bar": "missed, with an error in a change of 31%, against a bar of 22% and 143% for predicting no change", "least_change_taken_as_resolved": "37%"}, "dielectric constant κ": {"bar": "missed, with an error in a change of 23%, against a bar of 15% and 40% for predicting no change", "least_change_taken_as_resolved": "27%"}, "mean bond length": {"bar": "missed, with an error in a change of 2.7% among films, against a bar of 2% and 22% for predicting no change", "least_change_taken_as_resolved": "4%"}, "mean coordination number": {"bar": "missed, with an error in a change of 13% (15% among films), against a bar of 10% and 69% for predicting no change", "least_change_taken_as_resolved": "17%"}}, "failed": {"refractive index": "an error in a change of 76%, against a bar of 3.5% and 18% for predicting no change"}}, "atoms_in_the_cell": {"B": 72, "C": 9, "H": 18, "Si": 14}, "density_g_per_cm3": 2.343, "youngs_modulus_gpa": 255.221, "mean_coordination": 5.305, "mean_bond_length_angstrom": 1.832, "formation_energy_ev_per_atom": 0.218, "pressure_gpa": 3.014, "bulk_modulus_gpa": 145.607, "shear_modulus_gpa": 105.65, "hse06_gap_between_levels_at_gamma_ev": 0.357, "failures": ["It gave no response to a field. The electrons didn't reach self-consistency."], "structure_from_the_learned_potential": {"cubic_cell_side_angstrom": 9.725, "positions_angstrom": {"B": [[1.438, 1.944, 1.135], [2.994, 7.489, 9.492], [1.132, 3.806, 4.304], [3.448, 8.418, 8.21], [3.159, 3.214, 8.159], [8.373, 6.667, 2.385], [0.059, 4.528, 0.989], [5.9, 2.252, 9.073], [3.547, 0.609, 6.238], [6.796, 6.789, 3.088], [9.708, 6.19, 6.587], [8.099, 7.52, 3.816], [7.301, 0.504, 2.78], [8.385, 1.326, 7.861], [5.0, 3.725, 2.34], [4.519, 5.208, 1.584], [6.892, 6.773, 1.317], [4.64, 7.902, 9.336], [0.828, 5.252, 3.567], [4.249, 4.489, 8.067], [3.132, 2.296, 6.117], [8.562, 4.266, 8.556], [9.325, 7.941, 6.683], [4.453, 1.394, 5.019], [9.147, 4.07, 3.789], [9.549, 2.784, 0.994], [1.668, 3.807, 1.136], [3.405, 8.607, 6.498], [9.293, 3.097, 7.503], [8.503, 3.964, 2.022], [7.058, 3.592, 9.294], [0.155, 1.463, 2.203], [6.314, 3.734, 5.104], [2.264, 4.307, 2.88], [4.743, 3.798, 4.224], [8.088, 3.906, 5.2], [2.682, 2.684, 2.099], [5.686, 7.789, 2.316], [7.345, 0.198, 0.888], [8.849, 8.937, 0.571], [8.875, 0.137, 2.016], [6.254, 3.198, 3.397], [8.556, 4.781, 6.861], [1.76, 1.411, 2.809], [7.429, 1.067, 6.333], [3.929, 1.653, 7.628], [7.064, 4.881, 7.886], [5.697, 3.672, 8.118], [9.3, 8.176, 2.193], [5.848, 1.923, 5.977], [7.298, 2.269, 5.089], [3.874, 4.932, 3.155], [2.225, 7.172, 7.995], [2.343, 2.773, 3.798], [8.564, 7.249, 0.824], [7.385, 1.516, 9.427], [5.84, 8.371, 0.708], [0.579, 7.211, 7.862], [2.832, 0.12, 7.621], [0.52, 2.139, 3.906], [8.672, 2.519, 2.853], [8.714, 2.647, 9.189], [8.444, 9.121, 3.505], [7.038, 5.044, 6.076], [6.664, 8.599, 3.585], [6.54, 1.044, 7.893], [1.219, 5.391, 1.864], [8.767, 2.131, 6.096], [7.397, 8.208, 0.033], [5.921, 9.455, 2.104], [9.289, 5.342, 2.472], [4.513, 2.145, 0.316]], "C": [[7.263, 1.962, 3.461], [3.638, 2.804, 4.738], [3.044, 7.977, 5.084], [4.209, 2.436, 1.793], [1.509, 0.597, 8.363], [3.348, 1.907, 9.092], [0.196, 1.401, 5.277], [5.428, 2.193, 7.501], [2.153, 1.15, 9.649]], "H": [[1.147, 1.302, 5.811], [1.982, 8.073, 4.822], [6.087, 8.827, 4.6], [6.11, 9.693, 8.078], [6.363, 5.848, 3.666], [6.298, 8.302, 6.732], [3.572, 8.637, 4.391], [2.627, 6.209, 7.367], [2.574, 0.274, 0.442], [7.54, 9.647, 5.878], [2.282, 0.351, 3.025], [7.351, 8.041, 8.583], [1.949, 3.46, 8.349], [6.797, 5.938, 8.378], [1.147, 1.485, 7.827], [2.341, 4.131, 0.214], [0.826, 8.051, 2.376], [0.947, 6.305, 4.144]], "Si": [[3.578, 6.128, 4.93], [6.669, 4.623, 1.299], [4.815, 1.114, 2.978], [2.072, 7.133, 1.432], [3.99, 6.904, 2.642], [1.556, 5.292, 5.736], [1.453, 3.258, 6.787], [4.096, 5.815, 9.501], [5.073, 5.425, 6.532], [8.041, 6.784, 5.646], [9.204, 9.421, 5.288], [9.632, 9.35, 8.462], [9.477, 6.031, 9.279], [5.128, 7.64, 7.356]]}}, "structure_relaxed_by_dft": {"cubic_cell_side_angstrom": 9.725, "positions_angstrom": {"B": [[1.496, 1.895, 1.189], [3.074, 7.395, 9.355], [1.064, 3.89, 4.198], [3.596, 8.445, 8.189], [3.105, 3.173, 8.174], [8.156, 6.607, 2.265], [9.641, 4.453, 0.779], [5.877, 2.2, 9.118], [3.728, 0.452, 6.194], [6.681, 6.791, 3.224], [0.047, 6.136, 6.691], [8.091, 7.523, 3.733], [7.269, 0.52, 2.777], [8.407, 1.275, 7.909], [4.999, 3.734, 2.443], [4.762, 5.24, 1.511], [6.553, 6.494, 1.567], [4.784, 7.658, 9.189], [0.739, 5.307, 3.344], [4.239, 4.396, 7.787], [3.245, 3.528, 6.415], [8.601, 4.232, 8.797], [9.396, 7.893, 6.606], [4.467, 1.43, 5.043], [9.097, 4.167, 3.664], [9.626, 2.674, 1.005], [1.62, 3.734, 1.129], [3.368, 8.495, 6.422], [9.259, 3.12, 7.612], [8.525, 3.83, 2.007], [7.051, 3.494, 9.33], [0.22, 1.401, 2.313], [6.307, 3.767, 5.185], [2.205, 4.311, 2.795], [4.74, 3.831, 4.274], [7.919, 4.039, 4.917], [2.715, 2.677, 2.17], [5.579, 7.765, 2.294], [7.461, 0.366, 0.976], [8.809, 8.94, 0.641], [8.897, 0.117, 2.087], [6.402, 3.331, 3.466], [8.634, 4.826, 7.174], [1.84, 1.388, 2.878], [7.485, 1.081, 6.385], [3.994, 1.42, 7.758], [7.065, 4.816, 8.0], [5.712, 3.598, 8.089], [9.137, 8.114, 2.295], [5.895, 1.932, 5.982], [7.356, 2.27, 5.129], [3.821, 4.96, 3.041], [2.323, 7.306, 7.779], [2.323, 2.803, 3.882], [7.965, 7.267, 0.654], [7.385, 1.56, 9.461], [5.986, 7.99, 0.619], [0.641, 7.331, 7.882], [2.873, 0.09, 7.566], [0.617, 2.106, 3.964], [8.76, 2.483, 2.956], [8.774, 2.519, 9.241], [8.431, 9.158, 3.583], [7.148, 5.073, 6.158], [6.644, 8.606, 3.576], [6.509, 1.003, 7.9], [1.081, 5.37, 1.63], [8.816, 2.161, 6.174], [7.375, 8.665, 9.608], [5.939, 9.404, 2.06], [9.174, 5.338, 2.258], [4.524, 2.175, 0.352]], "C": [[7.296, 1.972, 3.515], [3.598, 2.909, 4.961], [2.98, 7.92, 4.955], [4.257, 2.443, 1.853], [1.573, 0.547, 8.385], [3.362, 1.907, 9.123], [0.31, 1.461, 5.397], [5.375, 2.113, 7.509], [2.192, 1.108, 9.678]], "H": [[1.276, 1.421, 5.934], [1.9, 7.944, 4.731], [6.05, 8.854, 4.584], [6.005, 9.673, 8.031], [6.197, 5.994, 3.954], [6.508, 8.148, 6.751], [3.463, 8.595, 4.239], [2.715, 6.285, 7.252], [2.65, 0.233, 0.449], [7.565, 9.666, 5.916], [2.429, 0.344, 3.034], [7.444, 8.592, 8.426], [2.048, 3.825, 8.56], [6.668, 5.847, 8.465], [1.196, 1.445, 7.843], [2.384, 4.057, 0.288], [0.634, 7.882, 2.379], [0.854, 6.345, 3.932]], "Si": [[3.46, 6.072, 4.812], [6.666, 4.372, 1.409], [4.81, 1.053, 2.984], [1.994, 7.076, 1.185], [3.84, 6.914, 2.5], [1.537, 5.105, 5.72], [1.402, 3.32, 7.186], [4.125, 5.698, 9.364], [5.094, 5.417, 6.32], [8.175, 6.715, 5.554], [9.272, 9.469, 5.34], [9.678, 9.345, 8.528], [9.292, 6.242, 9.202], [5.171, 7.652, 7.168]]}}, "run_times": ["melt and quenches on learned NEPs in LAMMPS, and an anneal on PET-MAD-S 1.6, 6 runs (112 to 113 atoms): 10,174 to 10,470 s each on 4 vCPUs (AMD EPYC).", "r²SCAN+rVV10 relaxation in VASP, 6 runs (112 to 113 atoms): 394 to 1,111 s each on 16 vCPUs (AMD EPYC, Intel Xeon).", "r²SCAN response to a field in VASP, with no result, 2 runs: 45 to 1,455 s each on 16 vCPUs (AMD EPYC, Intel Xeon).", "r²SCAN+rVV10 elastic constants in VASP, 6 runs (112 to 113 atoms): 594 to 1,712 s each on 16 vCPUs (AMD EPYC, Intel Xeon).", "HSE06 levels in VASP, 4 runs (112 to 113 atoms): 44 to 62 s each on 16 vCPUs (AMD EPYC).", "r²SCAN optical spectrum in VASP, 4 runs (112 to 113 atoms): 221 to 286 s each on 16 vCPUs (AMD EPYC, Intel Xeon).", "r²SCAN response to a field in VASP, 2 runs (112 to 113 atoms): 422 to 734 s each on 16 vCPUs (AMD EPYC, Intel Xeon).", "r²SCAN+rVV10 force constants in VASP, 2 runs (112 to 113 atoms): 467 to 645 s each on 16 vCPUs (AMD EPYC)."]}